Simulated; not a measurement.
{"material": "amorphous Sr₀.₉Si₀.₁O₁.₁ on 4H-SiC", "family": "amorphous insulators on GaN and silicon carbide", "design": {"channel": "4H-SiC", "host": "Sr", "guest": "Si", "share": 0.1, "nitrogen": 0}, "what": "one periodic stack of amorphous Sr₀.₉Si₀.₁O₁.₁ and 4H-SiC(0001), with two interfaces", "formula": "Sr41C120H24O63Si125", "method": "Quenched from the melt with the learned potential PET-MAD, and partly relaxed in r²SCAN with the channel's inner planes held. The barriers use this stack's line-up, HSE06 edges for the channel, and dielectric-dependent PBE0 edges for the vibrating glass. The channel is two mirrored halves, whose backs are capped with hydrogen and face each other across a gap.", "check_against_measurements": {"summary": "Barriers for holes were compared with 18 photoemission values from three groups, mostly of simple oxides on GaN. A change of insulator within one group's values was 0.63 eV off, against 1.03 eV for predicting no change, but among the metal oxides alone it was hardly better than predicting no change. Barriers for electrons failed the same check (1.6 eV off, no better than no change), and oxynitrides, the interface's own dipole and the other properties are unchecked.", "properties": {"barrier for holes": {"bar": "missed, with an error in a change of 0.63 eV, where 0.5 was allowed and predicting no change gives 1.03", "least_change_taken_as_resolved": "0.65 eV"}}, "failed": {"barrier for electrons": "an error in a change of 1.63 eV, against a bar of 0.50 and 1.60 for predicting no change"}}, "caveats": ["The hybrid's gaps of these glasses can miss those of real films by about 2 eV either way. Silica's is 9.9 eV against a measured 8.9 (Afanas'ev and Stesmans, 2000), and MgO's barriers on GaN are 2.3 eV for holes and 0.1 for electrons, against a measured 1.2 and 2.8 (Supardan and colleagues, 2019)."], "caution": "Some of these results are doubtful; see the notes after them.", "quench_ps": 13.8, "barriers_ev": {"electrons": -0.864, "holes": 2.445}, "r2scan_gap_at_one_k_point_ev": 0.05, "largest_force_left_ev_angstrom": 0.096, "structure_from_learned_potential": {"lattice_angstrom": [[9.228, 5.328, 0.0], [-9.228, 5.328, 0.0], [0.0, 0.0, 51.519]], "sites_fractional": [["Si", 0.0001, 0.504, 0.5334], ["Si", 0.1675, 0.8348, 0.5242], ["Si", 0.001, 0.0034, 0.5337], ["Si", 0.1653, 0.3347, 0.5343], ["Si", 0.3334, 0.6656, 0.53], ["Si", 0.3326, 0.1698, 0.5335], ["Si", 0.4995, 0.5013, 0.5338], ["Si", 0.6661, 0.8321, 0.5295], ["Si", 0.5014, 0.9987, 0.5297], ["Si", 0.668, 0.3353, 0.5336], ["Si", 0.8362, 0.67, 0.5338], ["Si", 0.8329, 0.1663, 0.5329], ["C", 0.1682, 0.6678, 0.519], ["C", 0.3353, 0.0027, 0.5195], ["C", 0.1663, 0.1683, 0.5205], ["C", 0.3325, 0.4996, 0.52], ["C", 0.499, 0.8323, 0.5178], ["C", 0.5002, 0.3344, 0.5207], ["C", 0.6681, 0.6661, 0.5199], ["C", 0.8341, 0.9998, 0.5197], ["C", 0.6661, 0.1672, 0.5199], ["C", 0.8337, 0.5025, 0.5204], ["C", 0.0013, 0.8362, 0.5199], ["C", 0.9995, 0.3353, 0.5206], ["Si", 0.1664, 0.6656, 0.4821], ["Si", 0.3343, 0.0016, 0.4822], ["Si", 0.1665, 0.1678, 0.4839], ["Si", 0.3332, 0.4991, 0.4834], ["Si", 0.5002, 0.833, 0.482], ["Si", 0.5, 0.3341, 0.4839], ["Si", 0.6666, 0.6654, 0.4834], ["Si", 0.8342, 0.0007, 0.4832], ["Si", 0.6673, 0.1675, 0.4833], ["Si", 0.8325, 0.4997, 0.4838], ["Si", 0.9991, 0.8338, 0.4826], ["Si", 0.9997, 0.3333, 0.4839], ["C", 0.1667, 0.5, 0.4709], ["C", 0.3333, 0.8333, 0.4709], ["C", 0.1667, 1.0, 0.4709], ["C", 0.3333, 0.3333, 0.4709], ["C", 0.5, 0.6667, 0.4709], ["C", 0.5, 0.1667, 0.4709], ["C", 0.6667, 0.5, 0.4709], ["C", 0.8333, 0.8333, 0.4709], ["C", 0.6667, 1.0, 0.4709], ["C", 0.8333, 0.3333, 0.4709], ["C", 0.0, 0.6667, 0.4709], ["C", 0.0, 0.1667, 0.4709], ["Si", 0.1667, 0.5, 0.4342], ["Si", 0.3333, 0.8333, 0.4342], ["Si", 0.1667, 1.0, 0.4342], ["Si", 0.3333, 0.3333, 0.4342], ["Si", 0.5, 0.6667, 0.4342], ["Si", 0.5, 0.1667, 0.4342], ["Si", 0.6667, 0.5, 0.4342], ["Si", 0.8333, 0.8333, 0.4342], ["Si", 0.6667, 1.0, 0.4342], ["Si", 0.8333, 0.3333, 0.4342], ["Si", 0.0, 0.6667, 0.4342], ["Si", 0.0, 0.1667, 0.4342], ["C", 0.1667, 0.6667, 0.4219], ["C", 0.3333, 0.0, 0.4219], ["C", 0.1667, 0.1667, 0.4219], ["C", 0.3333, 0.5, 0.4219], ["C", 0.5, 0.8333, 0.4219], ["C", 0.5, 0.3333, 0.4219], ["C", 0.6667, 0.6667, 0.4219], ["C", 0.8333, 0.0, 0.4219], ["C", 0.6667, 0.1667, 0.4219], ["C", 0.8333, 0.5, 0.4219], ["C", 0.0, 0.8333, 0.4219], ["C", 0.0, 0.3333, 0.4219], ["Si", 0.1667, 0.6667, 0.3853], ["Si", 0.3333, 0.0, 0.3853], ["Si", 0.1667, 0.1667, 0.3853], ["Si", 0.3333, 0.5, 0.3853], ["Si", 0.5, 0.8333, 0.3853], ["Si", 0.5, 0.3333, 0.3853], ["Si", 0.6667, 0.6667, 0.3853], ["Si", 0.8333, 0.0, 0.3853], ["Si", 0.6667, 0.1667, 0.3853], ["Si", 0.8333, 0.5, 0.3853], ["Si", 0.0, 0.8333, 0.3853], ["Si", 0.0, 0.3333, 0.3853], ["C", 1.0, 0.5, 0.3732], ["C", 0.1667, 0.8333, 0.3732], ["C", 0.0, 0.0, 0.3732], ["C", 0.1667, 0.3333, 0.3732], ["C", 0.3333, 0.6667, 0.3732], ["C", 0.3333, 0.1667, 0.3732], ["C", 0.5, 0.5, 0.3732], ["C", 0.6667, 0.8333, 0.3732], ["C", 0.5, 1.0, 0.3732], ["C", 0.6667, 0.3333, 0.3732], ["C", 0.8333, 0.6667, 0.3732], ["C", 0.8333, 0.1667, 0.3732], ["Si", 1.0, 0.5, 0.3364], ["Si", 0.1667, 0.8333, 0.3364], ["Si", 0.0, 0.0, 0.3364], ["Si", 0.1667, 0.3333, 0.3364], ["Si", 0.3333, 0.6667, 0.3364], ["Si", 0.3333, 0.1667, 0.3364], ["Si", 0.5, 0.5, 0.3364], ["Si", 0.6667, 0.8333, 0.3364], ["Si", 0.5, 1.0, 0.3364], ["Si", 0.6667, 0.3333, 0.3364], ["Si", 0.8333, 0.6667, 0.3364], ["Si", 0.8333, 0.1667, 0.3364], ["C", 0.1667, 0.6667, 0.3242], ["C", 0.3333, 0.0, 0.3242], ["C", 0.1667, 0.1667, 0.3242], ["C", 0.3333, 0.5, 0.3242], ["C", 0.5, 0.8333, 0.3242], ["C", 0.5, 0.3333, 0.3242], ["C", 0.6667, 0.6667, 0.3242], ["C", 0.8333, 0.0, 0.3242], ["C", 0.6667, 0.1667, 0.3242], ["C", 0.8333, 0.5, 0.3242], ["C", 0.0, 0.8333, 0.3242], ["C", 0.0, 0.3333, 0.3242], ["H", 0.1667, 0.6667, 0.3034], ["H", 0.3333, 0.0, 0.3034], ["H", 0.1667, 0.1667, 0.3034], ["H", 0.3333, 0.5, 0.3034], ["H", 0.5, 0.8333, 0.3034], ["H", 0.5, 0.3333, 0.3034], ["H", 0.6667, 0.6667, 0.3034], ["H", 0.8333, 0.0, 0.3034], ["H", 0.6667, 0.1667, 0.3034], ["H", 0.8333, 0.5, 0.3034], ["H", 0.0, 0.8333, 0.3034], ["H", 0.0, 0.3333, 0.3034], ["Si", 0.9991, 0.4961, 0.0024], ["Si", 0.1658, 0.8314, 0.0019], ["Si", 0.9979, 0.9999, 0.9979], ["Si", 0.1739, 0.3363, 0.9984], ["Si", 0.3344, 0.6672, 0.0007], ["Si", 0.3298, 0.165, 0.9991], ["Si", 0.5058, 0.5096, 0.9988], ["Si", 0.6653, 0.8408, 0.9981], ["Si", 0.4946, 0.9961, 0.9979], ["Si", 0.6606, 0.3315, 0.9984], ["Si", 0.8367, 0.6675, 0.999], ["Si", 0.8313, 0.1689, 0.999], ["C", 0.1664, 0.6649, 0.0135], ["C", 0.3318, 0.9992, 0.0121], ["C", 0.1647, 0.1661, 0.0117], ["C", 0.3366, 0.5032, 0.012], ["C", 0.4977, 0.8334, 0.0121], ["C", 0.4978, 0.3358, 0.0113], ["C", 0.672, 0.6736, 0.0114], ["C", 0.8332, 0.0026, 0.0114], ["C", 0.6619, 0.1654, 0.0113], ["C", 0.831, 0.4974, 0.0118], ["C", 0.0003, 0.8343, 0.0119], ["C", 0.0025, 0.3322, 0.0121], ["Si", 0.167, 0.6664, 0.0496], ["Si", 0.3335, 0.0003, 0.0486], ["Si", 0.166, 0.1665, 0.0482], ["Si", 0.3341, 0.5004, 0.0486], ["Si", 0.5, 0.8336, 0.0485], ["Si", 0.4996, 0.3338, 0.0481], ["Si", 0.6678, 0.6683, 0.0481], ["Si", 0.8334, 0.0004, 0.0481], ["Si", 0.6654, 0.1662, 0.048], ["Si", 0.8321, 0.4991, 0.0486], ["Si", 0.9997, 0.834, 0.0486], ["Si", 0.0005, 0.3323, 0.0487], ["C", 0.1667, 0.5, 0.061], ["C", 0.3333, 0.8333, 0.061], ["C", 0.1667, 1.0, 0.061], ["C", 0.3333, 0.3333, 0.061], ["C", 0.5, 0.6667, 0.061], ["C", 0.5, 0.1667, 0.061], ["C", 0.6667, 0.5, 0.061], ["C", 0.8333, 0.8333, 0.061], ["C", 0.6667, 1.0, 0.061], ["C", 0.8333, 0.3333, 0.061], ["C", 0.0, 0.6667, 0.061], ["C", 0.0, 0.1667, 0.061], ["Si", 0.1667, 0.5, 0.0977], ["Si", 0.3333, 0.8333, 0.0977], ["Si", 0.1667, 1.0, 0.0977], ["Si", 0.3333, 0.3333, 0.0977], ["Si", 0.5, 0.6667, 0.0977], ["Si", 0.5, 0.1667, 0.0977], ["Si", 0.6667, 0.5, 0.0977], ["Si", 0.8333, 0.8333, 0.0977], ["Si", 0.6667, 1.0, 0.0977], ["Si", 0.8333, 0.3333, 0.0977], ["Si", 0.0, 0.6667, 0.0977], ["Si", 0.0, 0.1667, 0.0977], ["C", 0.1667, 0.6667, 0.11], ["C", 0.3333, 0.0, 0.11], ["C", 0.1667, 0.1667, 0.11], ["C", 0.3333, 0.5, 0.11], ["C", 0.5, 0.8333, 0.11], ["C", 0.5, 0.3333, 0.11], ["C", 0.6667, 0.6667, 0.11], ["C", 0.8333, 0.0, 0.11], ["C", 0.6667, 0.1667, 0.11], ["C", 0.8333, 0.5, 0.11], ["C", 0.0, 0.8333, 0.11], ["C", 0.0, 0.3333, 0.11], ["Si", 0.1667, 0.6667, 0.1466], ["Si", 0.3333, 0.0, 0.1466], ["Si", 0.1667, 0.1667, 0.1466], ["Si", 0.3333, 0.5, 0.1466], ["Si", 0.5, 0.8333, 0.1466], ["Si", 0.5, 0.3333, 0.1466], ["Si", 0.6667, 0.6667, 0.1466], ["Si", 0.8333, 0.0, 0.1466], ["Si", 0.6667, 0.1667, 0.1466], ["Si", 0.8333, 0.5, 0.1466], ["Si", 0.0, 0.8333, 0.1466], ["Si", 0.0, 0.3333, 0.1466], ["C", 1.0, 0.5, 0.1587], ["C", 0.1667, 0.8333, 0.1587], ["C", 0.0, 0.0, 0.1587], ["C", 0.1667, 0.3333, 0.1587], ["C", 0.3333, 0.6667, 0.1587], ["C", 0.3333, 0.1667, 0.1587], ["C", 0.5, 0.5, 0.1587], ["C", 0.6667, 0.8333, 0.1587], ["C", 0.5, 1.0, 0.1587], ["C", 0.6667, 0.3333, 0.1587], ["C", 0.8333, 0.6667, 0.1587], ["C", 0.8333, 0.1667, 0.1587], ["Si", 1.0, 0.5, 0.1955], ["Si", 0.1667, 0.8333, 0.1955], ["Si", 0.0, 0.0, 0.1955], ["Si", 0.1667, 0.3333, 0.1955], ["Si", 0.3333, 0.6667, 0.1955], ["Si", 0.3333, 0.1667, 0.1955], ["Si", 0.5, 0.5, 0.1955], ["Si", 0.6667, 0.8333, 0.1955], ["Si", 0.5, 1.0, 0.1955], ["Si", 0.6667, 0.3333, 0.1955], ["Si", 0.8333, 0.6667, 0.1955], ["Si", 0.8333, 0.1667, 0.1955], ["C", 0.1667, 0.6667, 0.2077], ["C", 0.3333, 0.0, 0.2077], ["C", 0.1667, 0.1667, 0.2077], ["C", 0.3333, 0.5, 0.2077], ["C", 0.5, 0.8333, 0.2077], ["C", 0.5, 0.3333, 0.2077], ["C", 0.6667, 0.6667, 0.2077], ["C", 0.8333, 0.0, 0.2077], ["C", 0.6667, 0.1667, 0.2077], ["C", 0.8333, 0.5, 0.2077], ["C", 0.0, 0.8333, 0.2077], ["C", 0.0, 0.3333, 0.2077], ["H", 0.1667, 0.6667, 0.2285], ["H", 0.3333, 0.0, 0.2285], ["H", 0.1667, 0.1667, 0.2285], ["H", 0.3333, 0.5, 0.2285], ["H", 0.5, 0.8333, 0.2285], ["H", 0.5, 0.3333, 0.2285], ["H", 0.6667, 0.6667, 0.2285], ["H", 0.8333, 0.0, 0.2285], ["H", 0.6667, 0.1667, 0.2285], ["H", 0.8333, 0.5, 0.2285], ["H", 0.0, 0.8333, 0.2285], ["H", 0.0, 0.3333, 0.2285], ["O", 0.3237, 0.1544, 0.9679], ["Sr", 0.4089, 0.3006, 0.7964], ["Sr", 0.6754, 0.2097, 0.8357], ["Si", 0.9435, 0.4238, 0.7074], ["Sr", 0.5501, 0.6379, 0.6595], ["Sr", 0.99, 0.802, 0.6954], ["O", 0.2923, 0.0203, 0.6234], ["O", 0.3576, 0.4326, 0.6895], ["Sr", 0.0113, 0.1939, 0.9409], ["Sr", 0.6865, 0.5195, 0.5928], ["Sr", 0.4981, 0.1407, 0.5944], ["O", 0.0044, 0.0461, 0.6953], ["O", 0.6541, 0.8547, 0.9672], ["O", 0.7295, 0.67, 0.693], ["O", 0.499, 0.5088, 0.565], ["Sr", 0.1733, 0.2631, 0.7194], ["O", 0.4635, 0.3576, 0.8487], ["O", 0.0209, 0.5337, 0.5635], ["O", 0.8912, 0.315, 0.6819], ["Sr", 0.3523, 0.5155, 0.8504], ["Sr", 0.9058, 0.1002, 0.6568], ["O", 0.8509, 0.461, 0.855], ["O", 0.6724, 0.3331, 0.5649], ["Si", 0.5036, 0.8809, 0.8555], ["Si", 0.4699, 0.8704, 0.7409], ["Sr", 0.7986, 0.9787, 0.5948], ["O", 0.489, 0.969, 0.5619], ["O", 0.5192, 0.5328, 0.9676], ["O", 0.3784, 0.2834, 0.7457], ["O", 0.7993, 0.3806, 0.7251], ["O", 0.8827, 0.2827, 0.8024], ["O", 0.6621, 0.5129, 0.9124], ["Sr", 0.7212, 0.3761, 0.6509], ["Sr", 0.6452, 0.152, 0.9387], ["Sr", 0.838, 0.489, 0.9383], ["O", 0.1703, 0.3395, 0.5655], ["Sr", 0.7463, 0.8789, 0.7134], ["O", 0.9947, 0.9969, 0.5648], ["Sr", 0.1604, 0.1524, 0.5967], ["Si", 0.1583, 0.6552, 0.9586], ["O", 0.9948, 0.9922, 0.9663], ["O", 0.6983, 0.1783, 0.6246], ["O", 0.3751, 0.8896, 0.7179], ["O", 0.4402, 0.7622, 0.8793], ["O", 0.4079, 0.0539, 0.9139], ["Sr", 0.9691, 0.8424, 0.7851], ["Sr", 0.4126, 0.834, 0.925], ["O", 0.6329, 0.0118, 0.7412], ["O", 0.1444, 0.6579, 0.9274], ["Sr", 0.3046, 0.6289, 0.6998], ["O", 0.4299, 0.9861, 0.8523], ["O", 0.3343, 0.6718, 0.6537], ["O", 0.1764, 0.0678, 0.7951], ["Sr", 0.4636, 0.9259, 0.6439], ["Sr", 0.9281, 0.132, 0.8782], ["O", 0.0944, 0.3619, 0.8543], ["Sr", 0.4345, 0.347, 0.9396], ["O", 0.5268, 0.1604, 0.7948], ["O", 0.0187, 0.5103, 0.9698], ["O", 0.504, 0.4388, 0.6279], ["Sr", 0.332, 0.2395, 0.6564], ["Sr", 0.0421, 0.8053, 0.6066], ["Sr", 0.9167, 0.3498, 0.5942], ["O", 0.6793, 0.9955, 0.8568], ["Sr", 0.334, 0.1252, 0.8768], ["O", 0.6356, 0.8275, 0.5613], ["O", 0.2899, 0.455, 0.804], ["O", 0.4524, 0.7805, 0.8283], ["Sr", 0.0853, 0.5066, 0.6495], ["Sr", 0.294, 0.0378, 0.7503], ["Sr", 0.4553, 0.6798, 0.7871], ["O", 0.5223, 0.246, 0.6806], ["O", 0.104, 0.3241, 0.6235], ["O", 0.8843, 0.2754, 0.9091], ["Sr", 0.0286, 0.4851, 0.887], ["O", 0.917, 0.5564, 0.6236], ["O", 0.161, 0.8017, 0.9695], ["O", 0.3097, 0.6662, 0.9678], ["O", 0.1181, 0.1086, 0.9013], ["O", 0.3299, 0.1519, 0.5643], ["O", 0.6525, 0.9349, 0.6752], ["O", 0.1931, 0.3469, 0.9674], ["Sr", 0.0248, 0.5101, 0.8221], ["O", 0.347, 0.6847, 0.5624], ["O", 0.5086, 0.8269, 0.6038], ["O", 0.6539, 0.3342, 0.9665], ["O", 0.3739, 0.8413, 0.7674], ["Sr", 0.6876, 0.5304, 0.8679], ["O", 0.0311, 0.5904, 0.6956], ["Sr", 0.1738, 0.9776, 0.9379], ["Sr", 0.7113, 0.722, 0.9418], ["Sr", 0.3238, 0.9246, 0.8095], ["Sr", 0.7283, 0.2308, 0.7672], ["O", 0.0714, 0.4223, 0.7253], ["Sr", 0.1096, 0.6601, 0.7512], ["Sr", 0.5635, 0.4316, 0.7135], ["O", 0.8321, 0.1835, 0.9679], ["O", 0.8235, 0.1556, 0.5638], ["O", 0.8501, 0.6928, 0.5645], ["O", 0.8499, 0.6647, 0.9676], ["O", 0.4789, 0.9818, 0.9669], ["O", 0.9507, 0.9548, 0.624], ["Si", 0.492, 0.8264, 0.5735], ["Sr", 0.3322, 0.5071, 0.5993], ["O", 0.4856, 0.7268, 0.7366], ["Sr", 0.0737, 0.2332, 0.8116], ["Sr", 0.6313, 0.1238, 0.699], ["O", 0.0451, 0.8384, 0.7419], ["O", 0.08, 0.71, 0.7947]]}, "structure_after_r2scan": {"lattice_angstrom": [[9.228, 5.328, 0.0], [-9.228, 5.328, 0.0], [0.0, 0.0, 51.519]], "sites_fractional": [["Si", 0.0007, 0.5046, 0.5336], ["Si", 0.1669, 0.8338, 0.5245], ["Si", 0.0017, 0.002, 0.5335], ["Si", 0.1645, 0.3333, 0.5343], ["Si", 0.3331, 0.6652, 0.5298], ["Si", 0.3331, 0.1682, 0.5337], ["Si", 0.4989, 0.4999, 0.5338], ["Si", 0.6659, 0.8312, 0.5293], ["Si", 0.5009, 0.998, 0.5297], ["Si", 0.6684, 0.3344, 0.5336], ["Si", 0.8364, 0.6696, 0.5336], ["Si", 0.8322, 0.1652, 0.5331], ["C", 0.1679, 0.6672, 0.519], ["C", 0.3348, 0.0016, 0.5197], ["C", 0.167, 0.1679, 0.5208], ["C", 0.3321, 0.4987, 0.5203], ["C", 0.4991, 0.832, 0.5179], ["C", 0.5004, 0.3337, 0.521], ["C", 0.6676, 0.6653, 0.5201], ["C", 0.8342, 0.9994, 0.52], ["C", 0.6659, 0.1665, 0.5201], ["C", 0.8338, 0.502, 0.5206], ["C", 0.0009, 0.8353, 0.5198], ["C", 0.9991, 0.3348, 0.521], ["Si", 0.1663, 0.6656, 0.4821], ["Si", 0.334, 0.0013, 0.4822], ["Si", 0.1667, 0.1677, 0.484], ["Si", 0.3331, 0.4989, 0.4835], ["Si", 0.5002, 0.8329, 0.482], ["Si", 0.5, 0.3339, 0.484], ["Si", 0.6666, 0.6651, 0.4834], ["Si", 0.8344, 0.0007, 0.4833], ["Si", 0.6672, 0.1673, 0.4833], ["Si", 0.8325, 0.4996, 0.4839], ["Si", 0.9992, 0.8336, 0.4826], ["Si", 0.9994, 0.3332, 0.4841], ["C", 0.1667, 0.5, 0.4709], ["C", 0.3333, 0.8333, 0.4709], ["C", 0.1667, 1.0, 0.4709], ["C", 0.3333, 0.3333, 0.4709], ["C", 0.5, 0.6667, 0.4709], ["C", 0.5, 0.1667, 0.4709], ["C", 0.6667, 0.5, 0.4709], ["C", 0.8333, 0.8333, 0.4709], ["C", 0.6667, 1.0, 0.4709], ["C", 0.8333, 0.3333, 0.4709], ["C", 0.0, 0.6667, 0.4709], ["C", 0.0, 0.1667, 0.4709], ["Si", 0.1667, 0.5, 0.4342], ["Si", 0.3333, 0.8333, 0.4342], ["Si", 0.1667, 1.0, 0.4342], ["Si", 0.3333, 0.3333, 0.4342], ["Si", 0.5, 0.6667, 0.4342], ["Si", 0.5, 0.1667, 0.4342], ["Si", 0.6667, 0.5, 0.4342], ["Si", 0.8333, 0.8333, 0.4342], ["Si", 0.6667, 1.0, 0.4342], ["Si", 0.8333, 0.3333, 0.4342], ["Si", 0.0, 0.6667, 0.4342], ["Si", 0.0, 0.1667, 0.4342], ["C", 0.1667, 0.6667, 0.4219], ["C", 0.3333, 0.0, 0.4219], ["C", 0.1667, 0.1667, 0.4219], ["C", 0.3333, 0.5, 0.4219], ["C", 0.5, 0.8333, 0.4219], ["C", 0.5, 0.3333, 0.4219], ["C", 0.6667, 0.6667, 0.4219], ["C", 0.8333, 0.0, 0.4219], ["C", 0.6667, 0.1667, 0.4219], ["C", 0.8333, 0.5, 0.4219], ["C", 0.0, 0.8333, 0.4219], ["C", 0.0, 0.3333, 0.4219], ["Si", 0.1667, 0.6667, 0.3853], ["Si", 0.3333, 0.0, 0.3853], ["Si", 0.1667, 0.1667, 0.3853], ["Si", 0.3333, 0.5, 0.3853], ["Si", 0.5, 0.8333, 0.3853], ["Si", 0.5, 0.3333, 0.3853], ["Si", 0.6667, 0.6667, 0.3853], ["Si", 0.8333, 0.0, 0.3853], ["Si", 0.6667, 0.1667, 0.3853], ["Si", 0.8333, 0.5, 0.3853], ["Si", 0.0, 0.8333, 0.3853], ["Si", 0.0, 0.3333, 0.3853], ["C", 1.0, 0.5, 0.3732], ["C", 0.1667, 0.8333, 0.3732], ["C", 0.0, 0.0, 0.3732], ["C", 0.1667, 0.3333, 0.3732], ["C", 0.3333, 0.6667, 0.3732], ["C", 0.3333, 0.1667, 0.3732], ["C", 0.5, 0.5, 0.3732], ["C", 0.6667, 0.8333, 0.3732], ["C", 0.5, 1.0, 0.3732], ["C", 0.6667, 0.3333, 0.3732], ["C", 0.8333, 0.6667, 0.3732], ["C", 0.8333, 0.1667, 0.3732], ["Si", 1.0, 0.5, 0.3364], ["Si", 0.1667, 0.8333, 0.3364], ["Si", 0.0, 0.0, 0.3364], ["Si", 0.1667, 0.3333, 0.3364], ["Si", 0.3333, 0.6667, 0.3364], ["Si", 0.3333, 0.1667, 0.3364], ["Si", 0.5, 0.5, 0.3364], ["Si", 0.6667, 0.8333, 0.3364], ["Si", 0.5, 1.0, 0.3364], ["Si", 0.6667, 0.3333, 0.3364], ["Si", 0.8333, 0.6667, 0.3364], ["Si", 0.8333, 0.1667, 0.3364], ["C", 0.1667, 0.6667, 0.3242], ["C", 0.3333, 0.0, 0.3242], ["C", 0.1667, 0.1667, 0.3242], ["C", 0.3333, 0.5, 0.3242], ["C", 0.5, 0.8333, 0.3242], ["C", 0.5, 0.3333, 0.3242], ["C", 0.6667, 0.6667, 0.3242], ["C", 0.8333, 0.0, 0.3242], ["C", 0.6667, 0.1667, 0.3242], ["C", 0.8333, 0.5, 0.3242], ["C", 0.0, 0.8333, 0.3242], ["C", 0.0, 0.3333, 0.3242], ["H", 0.1667, 0.6667, 0.3034], ["H", 0.3333, 0.0, 0.3034], ["H", 0.1667, 0.1667, 0.3034], ["H", 0.3333, 0.5, 0.3034], ["H", 0.5, 0.8333, 0.3034], ["H", 0.5, 0.3333, 0.3034], ["H", 0.6667, 0.6667, 0.3034], ["H", 0.8333, 0.0, 0.3034], ["H", 0.6667, 0.1667, 0.3034], ["H", 0.8333, 0.5, 0.3034], ["H", 0.0, 0.8333, 0.3034], ["H", 0.0, 0.3333, 0.3034], ["Si", 0.9994, 0.4955, 0.0029], ["Si", 0.1657, 0.8299, 0.0023], ["Si", 0.998, 0.9979, 0.9984], ["Si", 0.1727, 0.3354, 0.9988], ["Si", 0.3344, 0.6658, 0.0012], ["Si", 0.3287, 0.1634, 0.9994], ["Si", 0.504, 0.5064, 0.9987], ["Si", 0.6648, 0.84, 0.9981], ["Si", 0.4952, 0.9959, 0.9984], ["Si", 0.6617, 0.3303, 0.9987], ["Si", 0.8362, 0.6668, 0.9993], ["Si", 0.8335, 0.1684, 0.9995], ["C", 0.1665, 0.664, 0.0137], ["C", 0.3314, 0.9981, 0.0123], ["C", 0.1637, 0.1647, 0.0119], ["C", 0.3361, 0.5015, 0.0121], ["C", 0.4976, 0.8325, 0.0122], ["C", 0.4975, 0.3336, 0.0111], ["C", 0.6702, 0.6716, 0.0112], ["C", 0.8327, 0.0008, 0.0115], ["C", 0.663, 0.1645, 0.0113], ["C", 0.8308, 0.4965, 0.0118], ["C", 0.0, 0.8327, 0.0121], ["C", 0.0022, 0.3315, 0.0125], ["Si", 0.1672, 0.6664, 0.0497], ["Si", 0.3335, 0.0002, 0.0488], ["Si", 0.166, 0.1664, 0.0483], ["Si", 0.3343, 0.5003, 0.0486], ["Si", 0.5002, 0.8335, 0.0486], ["Si", 0.4996, 0.3336, 0.0481], ["Si", 0.6677, 0.6683, 0.0481], ["Si", 0.8335, 0.0002, 0.0481], ["Si", 0.6658, 0.1662, 0.0482], ["Si", 0.8322, 0.4991, 0.0487], ["Si", 0.9999, 0.8339, 0.0487], ["Si", 0.0007, 0.3324, 0.0489], ["C", 0.1667, 0.5, 0.061], ["C", 0.3333, 0.8333, 0.061], ["C", 0.1667, 1.0, 0.061], ["C", 0.3333, 0.3333, 0.061], ["C", 0.5, 0.6667, 0.061], ["C", 0.5, 0.1667, 0.061], ["C", 0.6667, 0.5, 0.061], ["C", 0.8333, 0.8333, 0.061], ["C", 0.6667, 1.0, 0.061], ["C", 0.8333, 0.3333, 0.061], ["C", 0.0, 0.6667, 0.061], ["C", 0.0, 0.1667, 0.061], ["Si", 0.1667, 0.5, 0.0977], ["Si", 0.3333, 0.8333, 0.0977], ["Si", 0.1667, 1.0, 0.0977], ["Si", 0.3333, 0.3333, 0.0977], ["Si", 0.5, 0.6667, 0.0977], ["Si", 0.5, 0.1667, 0.0977], ["Si", 0.6667, 0.5, 0.0977], ["Si", 0.8333, 0.8333, 0.0977], ["Si", 0.6667, 1.0, 0.0977], ["Si", 0.8333, 0.3333, 0.0977], ["Si", 0.0, 0.6667, 0.0977], ["Si", 0.0, 0.1667, 0.0977], ["C", 0.1667, 0.6667, 0.11], ["C", 0.3333, 0.0, 0.11], ["C", 0.1667, 0.1667, 0.11], ["C", 0.3333, 0.5, 0.11], ["C", 0.5, 0.8333, 0.11], ["C", 0.5, 0.3333, 0.11], ["C", 0.6667, 0.6667, 0.11], ["C", 0.8333, 0.0, 0.11], ["C", 0.6667, 0.1667, 0.11], ["C", 0.8333, 0.5, 0.11], ["C", 0.0, 0.8333, 0.11], ["C", 0.0, 0.3333, 0.11], ["Si", 0.1667, 0.6667, 0.1466], ["Si", 0.3333, 0.0, 0.1466], ["Si", 0.1667, 0.1667, 0.1466], ["Si", 0.3333, 0.5, 0.1466], ["Si", 0.5, 0.8333, 0.1466], ["Si", 0.5, 0.3333, 0.1466], ["Si", 0.6667, 0.6667, 0.1466], ["Si", 0.8333, 0.0, 0.1466], ["Si", 0.6667, 0.1667, 0.1466], ["Si", 0.8333, 0.5, 0.1466], ["Si", 0.0, 0.8333, 0.1466], ["Si", 0.0, 0.3333, 0.1466], ["C", 1.0, 0.5, 0.1587], ["C", 0.1667, 0.8333, 0.1587], ["C", 0.0, 0.0, 0.1587], ["C", 0.1667, 0.3333, 0.1587], ["C", 0.3333, 0.6667, 0.1587], ["C", 0.3333, 0.1667, 0.1587], ["C", 0.5, 0.5, 0.1587], ["C", 0.6667, 0.8333, 0.1587], ["C", 0.5, 1.0, 0.1587], ["C", 0.6667, 0.3333, 0.1587], ["C", 0.8333, 0.6667, 0.1587], ["C", 0.8333, 0.1667, 0.1587], ["Si", 1.0, 0.5, 0.1955], ["Si", 0.1667, 0.8333, 0.1955], ["Si", 0.0, 0.0, 0.1955], ["Si", 0.1667, 0.3333, 0.1955], ["Si", 0.3333, 0.6667, 0.1955], ["Si", 0.3333, 0.1667, 0.1955], ["Si", 0.5, 0.5, 0.1955], ["Si", 0.6667, 0.8333, 0.1955], ["Si", 0.5, 1.0, 0.1955], ["Si", 0.6667, 0.3333, 0.1955], ["Si", 0.8333, 0.6667, 0.1955], ["Si", 0.8333, 0.1667, 0.1955], ["C", 0.1667, 0.6667, 0.2077], ["C", 0.3333, 0.0, 0.2077], ["C", 0.1667, 0.1667, 0.2077], ["C", 0.3333, 0.5, 0.2077], ["C", 0.5, 0.8333, 0.2077], ["C", 0.5, 0.3333, 0.2077], ["C", 0.6667, 0.6667, 0.2077], ["C", 0.8333, 0.0, 0.2077], ["C", 0.6667, 0.1667, 0.2077], ["C", 0.8333, 0.5, 0.2077], ["C", 0.0, 0.8333, 0.2077], ["C", 0.0, 0.3333, 0.2077], ["H", 0.1667, 0.6667, 0.2285], ["H", 0.3333, 0.0, 0.2285], ["H", 0.1667, 0.1667, 0.2285], ["H", 0.3333, 0.5, 0.2285], ["H", 0.5, 0.8333, 0.2285], ["H", 0.5, 0.3333, 0.2285], ["H", 0.6667, 0.6667, 0.2285], ["H", 0.8333, 0.0, 0.2285], ["H", 0.6667, 0.1667, 0.2285], ["H", 0.8333, 0.5, 0.2285], ["H", 0.0, 0.8333, 0.2285], ["H", 0.0, 0.3333, 0.2285], ["O", 0.3187, 0.1503, 0.9682], ["Sr", 0.4223, 0.2922, 0.7979], ["Sr", 0.6945, 0.1969, 0.8369], ["Si", 0.9629, 0.4252, 0.7088], ["Sr", 0.5651, 0.6373, 0.6594], ["Sr", 0.0063, 0.8012, 0.6946], ["O", 0.3068, 0.0288, 0.6254], ["O", 0.3758, 0.4349, 0.6908], ["Sr", 0.0145, 0.1849, 0.9417], ["Sr", 0.6844, 0.517, 0.5918], ["Sr", 0.5047, 0.1412, 0.5944], ["O", 0.022, 0.0454, 0.6954], ["O", 0.6525, 0.8527, 0.9669], ["O", 0.7456, 0.6705, 0.6935], ["O", 0.497, 0.5051, 0.5652], ["Sr", 0.1903, 0.2641, 0.7198], ["O", 0.4689, 0.3481, 0.8502], ["O", 0.0238, 0.5359, 0.5641], ["O", 0.9121, 0.3178, 0.6834], ["Sr", 0.3629, 0.5072, 0.852], ["Sr", 0.9213, 0.1001, 0.6561], ["O", 0.8646, 0.4548, 0.8553], ["O", 0.6751, 0.3326, 0.5652], ["Si", 0.5187, 0.8673, 0.8568], ["Si", 0.4924, 0.8704, 0.7421], ["Sr", 0.8037, 0.973, 0.5935], ["O", 0.4889, 0.9681, 0.5622], ["O", 0.5156, 0.5244, 0.9674], ["O", 0.3938, 0.2827, 0.7478], ["O", 0.8192, 0.3826, 0.7267], ["O", 0.8973, 0.2675, 0.8042], ["O", 0.6715, 0.5111, 0.9123], ["Sr", 0.7253, 0.379, 0.6505], ["Sr", 0.6547, 0.1476, 0.9396], ["Sr", 0.8436, 0.4916, 0.9395], ["O", 0.1666, 0.3362, 0.5657], ["Sr", 0.7649, 0.8818, 0.7128], ["O", 0.998, 0.9939, 0.5648], ["Sr", 0.1647, 0.1493, 0.5964], ["Si", 0.1595, 0.6526, 0.959], ["O", 0.9948, 0.9873, 0.9668], ["O", 0.7025, 0.177, 0.6259], ["O", 0.3942, 0.8865, 0.7194], ["O", 0.4604, 0.7561, 0.8817], ["O", 0.4153, 0.0549, 0.9149], ["Sr", 0.9931, 0.8398, 0.7852], ["Sr", 0.4188, 0.8325, 0.9268], ["O", 0.654, 0.0139, 0.7421], ["O", 0.1451, 0.6552, 0.9277], ["Sr", 0.325, 0.6313, 0.7002], ["O", 0.4477, 0.975, 0.8537], ["O", 0.3479, 0.6719, 0.655], ["O", 0.1936, 0.057, 0.7989], ["Sr", 0.4775, 0.9287, 0.6439], ["Sr", 0.9372, 0.1188, 0.8785], ["O", 0.1044, 0.3536, 0.8559], ["Sr", 0.4502, 0.3354, 0.94], ["O", 0.549, 0.1601, 0.797], ["O", 0.02, 0.5088, 0.9703], ["O", 0.5303, 0.4339, 0.6308], ["Sr", 0.3474, 0.2339, 0.657], ["Sr", 0.0403, 0.7953, 0.6032], ["Sr", 0.9188, 0.3476, 0.5938], ["O", 0.6958, 0.9766, 0.8565], ["Sr", 0.34, 0.1122, 0.8767], ["O", 0.6347, 0.8242, 0.5613], ["O", 0.3008, 0.4448, 0.806], ["O", 0.4607, 0.7622, 0.8302], ["Sr", 0.0961, 0.5066, 0.6501], ["Sr", 0.3186, 0.0374, 0.7485], ["Sr", 0.4592, 0.6675, 0.7879], ["O", 0.535, 0.2433, 0.6833], ["O", 0.1094, 0.321, 0.6243], ["O", 0.8849, 0.256, 0.9088], ["Sr", 0.0322, 0.4714, 0.8884], ["O", 0.9295, 0.5564, 0.6244], ["O", 0.1608, 0.7981, 0.9699], ["O", 0.311, 0.6647, 0.9681], ["O", 0.1183, 0.0868, 0.9007], ["O", 0.3331, 0.1503, 0.5647], ["O", 0.6681, 0.935, 0.6757], ["O", 0.1886, 0.3453, 0.9678], ["Sr", 0.0395, 0.5003, 0.8225], ["O", 0.3464, 0.6846, 0.5626], ["O", 0.5098, 0.8239, 0.6038], ["O", 0.656, 0.3308, 0.9666], ["O", 0.3965, 0.8435, 0.7687], ["Sr", 0.6952, 0.5188, 0.868], ["O", 0.0527, 0.594, 0.698], ["Sr", 0.174, 0.971, 0.9385], ["Sr", 0.7042, 0.7135, 0.942], ["Sr", 0.3436, 0.9217, 0.8103], ["Sr", 0.7489, 0.232, 0.7683], ["O", 0.0891, 0.422, 0.7272], ["Sr", 0.1324, 0.6619, 0.7504], ["Sr", 0.5789, 0.4334, 0.7145], ["O", 0.8382, 0.1827, 0.9683], ["O", 0.8222, 0.153, 0.5642], ["O", 0.8512, 0.6916, 0.5647], ["O", 0.8478, 0.6631, 0.9677], ["O", 0.4799, 0.9825, 0.9673], ["O", 0.9538, 0.9472, 0.6235], ["Si", 0.493, 0.8259, 0.5732], ["Sr", 0.327, 0.507, 0.597], ["O", 0.5088, 0.7269, 0.7383], ["Sr", 0.0897, 0.2232, 0.8136], ["Sr", 0.6558, 0.1284, 0.6992], ["O", 0.0705, 0.8442, 0.7425], ["O", 0.0985, 0.7026, 0.7949]]}, "definitions": "The barrier for holes is the channel's valence edge less the insulator's, and that for electrons is the insulator's conduction edge less the channel's. By our own rule, the glass's valence edge passes over one filled level for every 20 anions, which in oxides usually puts it 0.2 to 0.7 eV under the highest, and with nitrogen can put it further. Its conduction edge passes over up to as many empty levels that are spread over fewer than ten atoms.", "notes_on_the_results": {"known_limit": "Against 12 measured cases on GaN and SiC, ten of this method's conduction edges were within about 0.8 eV, as often high as low. MgO's was about 3 eV too low, and that of an oxide of Al and Ti 1.5 eV too high. So a change in the barrier for electrons between insulators was no better than predicting none. "}, "run_times": ["r²SCAN and HSE06 on the channel's crystal (8 atoms): 8 s on 16 vCPUs (Intel Xeon).", "melt, quench and vibrations of the glass with PET-MAD, 6 runs (103 atoms): 1,619 to 1,664 s each on 4 vCPUs (AMD EPYC).", "r²SCAN relaxation of the glass in the DFT code, 6 runs (103 atoms): 164 to 720 s each on 16 vCPUs (AMD EPYC, Intel Xeon).", "levels of the glass in the DFT code, once with HSE06 and twice with dielectric-dependent PBE0, 6 runs (103 atoms): 266 to 634 s each on 16 vCPUs (AMD EPYC, Intel Xeon).", "melt and quench of the insulator on the channel with PET-MAD, 10 runs (277 atoms): 716 to 1,211 s each on 16 vCPUs (AMD EPYC).", "r²SCAN relaxation of the stack in the DFT code, 10 runs (373 atoms): 279 to 687 s each on 16 vCPUs (AMD EPYC, Intel Xeon)."]}